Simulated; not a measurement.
{"formula": "YTaPd2Sn2", "space_group": "Pmn2_1", "property": "band gap", "method": {"name": "HSE06, without phonons or spin–orbit coupling, but for the values that name the coupling", "program": "dft", "known_error": "In our tests on nine compounds of Pd, Pt or Ir without moments, none an oxide, fluoride or chloride, HSE06 missed the measured gap by 0.3 eV on average, either way."}, "notes": ["HSE06's band edges were sought on its k-mesh, at points where the ground state's bands lie at or near their edges, and where its own levels pointed to a narrower gap. So a place that symmetry doesn't fix is usually taken from those bands, and is only rough.", "The change that spin–orbit coupling makes to the gap is from HSE06 made self-consistent with it.", "Coordinates of k are in the reciprocal axes of the conventional cell."], "values": {"band_gap_eV": 0.52, "gap_type": "indirect", "valence_top_at": "Γ", "conduction_bottom_at": "near k = (0.48, 0, 0)", "least_direct_gap_eV": 0.64, "least_direct_gap_at": "Γ", "band_gap_with_spin_orbit_eV": 0.48, "least_direct_gap_with_spin_orbit_eV": 0.65}, "structure": {"cell": {"a": 4.489, "b": 9.04, "c": 6.424}, "sites": [["Y", "2a", 0, 0.1213, 0], ["Ta", "2a", 0, 0.6233, 0.0044], ["Pd", "2a", 0, 0.3905, 0.2642], ["Pd", "2a", 0, 0.8535, 0.2375], ["Sn", "2a", 0, 0.1339, 0.4928], ["Sn", "2a", 0, 0.6214, 0.5169]], "relaxed_in": "r²SCAN", "starting_structure": "a calculated one from the Open Quantum Materials Database"}, "ground_state": {"method": "r²SCAN", "program": "dft", "energy_above_hull_meV_per_atom": 45, "band_gap_eV": 0.43, "band_gap_with_spin_orbit_eV": 0.39, "magnetic_order": "none"}, "run_times": {"this_property": ["HSE06 single point with band energies, 2 runs (12 atoms): 9 s (18 k-points, bands at 1 k-point) and 32 s (72 k-points, bands at 3 k-points) on 16 vCPUs.", "HSE06+SOC single point with band energies (12 atoms, 18 k-points, bands at 1 k-point): 1.9 min on 32 vCPUs (Intel Xeon).", "Together these used 72 vCPU-minutes."]}}